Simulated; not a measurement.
{"formula": "C10H10V", "space_group": "P2_1/c", "property": "effective masses", "method": {"name": "r²SCAN+rVV10 without spin–orbit coupling or phonons, as the bare bands' conductivity masses, averaged over each edge's carriers at 300 K", "program": "The DFT code and BoltzTraP2 26.3.1"}, "notes": ["A carrier's mass is the harmonic mean over directions.", "The distance to the next band is the least at one k-point, among the states within 0.1 eV of the edge.", "The moments are held in their order, which a real crystal may have lost at 300 K. Another order, even of nearly the same energy, can halve or double a heavy mass.", "Values are capped at 50 mₑ. A heavier mass is only rough, and the interpolation's noise can make it far too light.", "The remaining notes are on the crystal's structure and ground state.", "Without a U, the gap in r²SCAN+rVV10 of a compound with moments on an open d shell can be several times too narrow.", "r²SCAN+rVV10 can choose the wrong magnetic order, or give one to a crystal that really has none."], "caution": "Some of these results are doubtful; see the notes after them.", "structure": {"cell": {"a": 5.545, "b": 8.274, "c": 9.905, "beta": 120.5}, "sites": [["V", "2a", 0, 0, 0], ["C", "4e", 0.0682, 0.1956, 0.1758], ["C", "4e", 0.1094, 0.2365, 0.5572], ["C", "4e", 0.2749, 0.0744, 0.2544], ["C", "4e", 0.3422, 0.1844, 0.063], ["C", "4e", 0.4441, 0.0675, 0.1847], ["H", "4e", -0.018, 0.1436, 0.4749], ["H", "4e", 0.0917, 0.7297, 0.298], ["H", "4e", 0.2984, -0.0004, 0.3499], ["H", "4e", 0.4238, 0.207, 0.9863], ["H", "4e", 0.3834, 0.0147, 0.783]], "relaxed_in": "r²SCAN+rVV10", "starting_structure": "a measured one from the Crystallography Open Database"}, "values": {"electron_mass_mₑ": 5.1, "electron_masses_by_direction_mₑ": {"along b": 3.0, "at 20° from the normal to the bc plane": 4.6, "at 20° from c": 28}, "electron_density_of_states_mass_mₑ": 4.2, "effective_density_of_conduction_states_at_300_K_per_cm3": 2.1e+20, "distance_to_the_next_conduction_band_of_its_spin_eV": 0.0, "hole_mass_mₑ": "over 50", "hole_masses_by_direction_mₑ": {"along b": "over 50", "at 23° from the normal to the bc plane": "over 50", "at 2° from [10−1]": "over 50"}, "hole_density_of_states_mass_mₑ": 33, "effective_density_of_valence_states_at_300_K_per_cm3": 4.7e+21, "distance_to_the_next_valence_band_of_its_spin_eV": 0.0}, "ground_state": {"method": "r²SCAN+rVV10", "program": "dft", "energy_above_hull_meV_per_atom": 197, "magnetic_order": "antiferromagnetic"}, "notes_on_the_results": {"notes": ["Holes: 130 mₑ along b, 170 at 23° from the normal to the bc plane and 710 at 2° from [10−1], with a harmonic mean of 200. Their density-of-states mass, with all bands and valleys, is 32.7 mₑ. At the edge's own wavevector, the next band of its spin lies 0.02 eV lower. Among the states within 0.1 eV of the edge, that vertical distance falls to zero.", "The magnetic cell is twice as large as the crystal's primitive cell. That folds the bands, so the next band can be the same one, brought from another wavevector.", "The interpolation failed our checks on a uniform k-mesh of 72 points, so these masses are from one of 192, with any finer points near the band edges.", "The remaining notes are on the crystal's structure and ground state.", "Its volume ends 6% smaller than in the measured structure from which it began. The calculation leaves out thermal and zero-point expansion."], "on_the_method": {"known_error": "We have no test on magnets or on crystals of molecules or on bands as narrow as its electrons' and holes', whose masses depend strongly on the functional, and whose real carriers often hop as small polarons."}}, "run_times": {"this_property": ["r²SCAN+rVV10 single point with band energies, 10 runs (84 atoms, 60 k-points, spin-polarised): from 39 s (bands at 5 k-points) to 6.4 min (bands at 320 k-points) on 16 vCPUs (Intel Xeon), summing to 28 min.", "BoltzTraP2, band interpolation and Boltzmann transport, 2 runs (84 atoms, 20 bands): 6 s (150 irreducible k-points) and 7 s (527 irreducible k-points) on 4 vCPUs (AMD EPYC).", "Together these used 7.5 vCPU-hours."]}}